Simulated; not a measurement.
{"material": "amorphous SiO₂/largely crystalline HfO₂ with an oxide layer of 75% Sc and 25% Gd", "family": "dipole layers between amorphous silica and largely crystalline hafnia", "design": {"dopant": "Sc", "codopant": "Gd", "share": 25}, "added_cations_1e14_per_cm2": {"Gd": 1.81, "Sc": 5.44}, "method": "Learned potentials made this structure. NEP89 quenched the two films, and PET-MAD relaxed them, and then, with every mass set to 25 u, melted the middle of the stack at 5000 K, held it at 3200 K for 4.5 ps, cooled it to 1400 K in 9 ps and then to 100 K, and relaxed it. r²SCAN in VASP at 420 eV (PAW, Γ point, dipole correction) then relaxed it for up to 12 steps, towards 0.12 eV/Å. Atoms tagged 0 stayed where the potentials put them, and those tagged 2 moved as one body. A threshold shift is the vacuum step of a blank, which is the same stack with a layer of HfO₂, less this stack's. The learned potential is poor for open 4f shells, so it melted Y in place of Gd, and only the DFT relaxation tells the two apart. There Gd is trivalent, with its 4f electrons held in the core, so their levels are left out of the gap. Our DFT code has no PAW file of Eu, Gd or Yb with 4f in the core, so VASP calculated these cells. The undoped ones are our DFT code's.", "check_against_measurements": "This method missed its check: for six elements, differences between mean shifts were 0.32 V off, where 0.25 was allowed and predicting no change gives 0.44. That supports a large change's direction, and not its size. The other quantities are unchecked. Measured with Gd alone, in other stacks: about −0.35 V from a cap of unknown dose, though +0.11 V without the gate's silicon overlayer (Caraveo-Frescas et al., Applied Physics Letters, 2012). Measured with Sc alone, in other stacks: −0.05 V for a whole film of its oxide, with fixed charge taken out (Adachi et al., ECS Transactions 11(4), 157, 2007).", "limits": "There is no silicon channel, gate metal or fixed charge, and the layer was put at the interface by hand. The potentials have no explicit long-range electrostatics. PET-MAD's energies favour large dipoles more than r²SCAN's do, so it probably exaggerates differences between layers. The slab's free faces can set its gap. The melt's height is fixed by an assumed volume for each oxide, which the added thickness mostly repeats.", "note": "This is one small glass. Its step scatters from glass to glass by 0.6 to 1.2 V, depending on the layer, so only the mean of many is a prediction. A state's shares are of its weight inside VASP's PAW spheres, and another division would give other shares.", "zero_of_the_shifts": "The blank only adds HfO₂ to HfO₂, which should shift nothing, yet its vacuum step lies 0.26 ± 0.05 V from that of the stack with no layer, for an unknown cause. So the zero of these shifts is unsure by about that much, and those from the blank were mostly more negative than the measured ones.", "threshold_shift_of_all_cells_V": {"mean": -0.302, "standard_error": 0.073, "cells": 128, "mean_from_the_stack_with_no_layer": -0.037}, "r2SCAN": {"vacuum_step_hafnia_less_silica_eV": -0.37, "slab_gap_eV": 3.431, "highest_filled_state_shares": {"Si": 0.0, "O": 0.94, "Hf": 0.06, "Sc": 0.0, "Gd": 0.0}, "lowest_empty_state_shares": {"Si": 0.01, "O": 0.05, "Hf": 0.01, "Sc": 0.92, "Gd": 0.01}, "threshold_shift_V": -1.547, "largest_force_left_eV_per_angstrom": 0.382, "dopants": {"Gd": {"effective_coordination_number": 5.26, "oxygen_bond_angstrom": 2.274, "share_of_its_oxygens_on_Si": 0.45, "share_of_its_oxygens_on_Hf": 0.45}, "Sc": {"effective_coordination_number": 4.47, "oxygen_bond_angstrom": 2.048, "share_of_its_oxygens_on_Si": 0.42, "share_of_its_oxygens_on_Hf": 0.47}}, "Si_O_Si_bridges": 42, "oxygens_on_one_Si": 12, "O_O_bonds": 0}, "structure_from_the_learned_potentials": {"cell_angstrom": [10.5, 10.5, 29.0], "elements": "Si Si O O Si O Si O O O O O Si O O O Si O O O O Si O O Si O O O O O Si O O O O O O Si O O Si O O O Si O O O O O O Si O Si O O O Si O Si Si O Si Si Si Si Si O Si O Si O O O O Hf O Hf O O Hf O O Hf Hf Hf O Hf Hf O Hf O O O O O O O O Hf Hf O O O Hf Hf O Hf O O O O O Hf O O Hf Hf O O O Hf O O O O O Hf O O O Hf Hf O O O O Hf Hf Hf O O O O O O O Sc O Sc O O Sc Sc Sc O O O Sc Gd O O Gd O", "tags": "11101100101010010100111100111001100011101110011100100000011110100000011022212222111112112111122221212221221222112112221111211121112221221121212111111111111111111111", "positions_angstrom": [[0.243, 7.924, 11.174], [2.419, 5.74, 10.84], [9.502, 7.452, 10.239], [8.092, 8.083, 7.932], [0.204, 2.749, 9.255], [2.737, 5.283, 15.098], [3.524, 4.917, 7.957], [3.116, 3.634, 7.013], [1.977, 9.918, 10.422], [4.098, 6.416, 5.466], [4.178, 3.464, 11.644], [0.769, 2.7, 6.036], [0.972, 1.446, 14.157], [2.774, 8.664, 6.435], [2.64, 6.227, 7.598], [7.644, 1.489, 9.936], [5.498, 5.743, 6.098], [0.18, 4.079, 10.098], [1.29, 6.825, 5.51], [4.812, 10.078, 6.03], [4.64, 8.987, 10.651], [4.958, 4.904, 11.733], [1.589, 5.075, 12.105], [3.733, 0.932, 10.956], [6.309, 0.128, 6.224], [5.06, 5.32, 7.604], [5.939, 8.075, 12.951], [3.869, 6.102, 11.542], [2.976, 4.85, 9.536], [6.863, 2.955, 7.667], [2.055, 2.389, 6.993], [5.229, 2.208, 9.438], [0.018, 0.583, 15.191], [10.346, 6.828, 7.851], [1.585, 2.335, 8.551], [8.13, 5.674, 8.945], [10.319, 9.506, 11.29], [7.38, 0.934, 11.468], [6.007, 1.696, 11.982], [6.619, 6.899, 6.042], [0.816, 0.267, 11.207], [0.104, 1.526, 10.418], [6.818, 7.297, 10.711], [3.594, 10.123, 8.465], [2.75, 7.057, 6.205], [8.35, 5.328, 11.633], [6.017, 4.837, 10.468], [7.061, 9.838, 11.368], [6.418, 1.572, 5.464], [9.166, 7.465, 5.61], [8.481, 1.356, 12.553], [3.431, 10.082, 6.858], [10.021, 4.987, 6.099], [7.791, 7.989, 6.324], [2.642, 0.963, 6.494], [6.151, 4.342, 5.49], [6.517, 0.387, 7.809], [6.042, 8.57, 11.387], [1.597, 7.17, 10.596], [3.545, 10.077, 10.083], [4.78, 2.13, 10.994], [9.66, 3.036, 8.02], [7.337, 5.751, 10.395], [9.029, 7.041, 8.771], [10.364, 6.546, 6.24], [6.956, 3.012, 6.034], [6.589, 1.735, 8.694], [8.534, 3.008, 5.637], [9.867, 3.431, 6.445], [1.256, 0.753, 12.696], [5.166, 8.627, 14.306], [7.341, 9.453, 5.771], [5.892, 7.286, 23.529], [8.284, 9.034, 21.522], [3.084, 0.285, 23.477], [3.026, 7.039, 16.479], [5.563, 2.035, 21.718], [9.701, 0.282, 22.008], [5.891, 0.286, 23.53], [3.034, 9.036, 21.52], [2.673, 3.498, 16.121], [0.779, 5.568, 18.807], [9.495, 0.301, 19.823], [2.922, 1.809, 19.241], [0.308, 3.636, 18.403], [7.035, 9.034, 23.107], [1.993, 7.715, 18.288], [8.209, 1.992, 19.351], [4.45, 7.285, 22.003], [9.596, 9.028, 17.628], [8.412, 9.105, 19.365], [10.031, 5.332, 13.857], [4.544, 0.517, 16.611], [5.563, 5.534, 21.717], [3.034, 2.036, 21.52], [0.642, 0.282, 23.533], [3.034, 5.538, 21.521], [1.597, 2.181, 17.591], [8.332, 3.786, 23.482], [0.007, 7.212, 17.906], [1.787, 5.532, 23.108], [5.891, 3.786, 23.531], [0.312, 9.034, 21.72], [9.636, 7.536, 19.757], [7.037, 5.534, 23.108], [1.787, 2.033, 23.108], [3.941, 2.73, 17.695], [7.036, 2.034, 23.108], [0.642, 3.783, 23.536], [3.082, 3.785, 23.476], [7.927, 3.417, 14.988], [4.296, 8.608, 17.604], [8.284, 2.036, 21.523], [3.26, 9.028, 19.328], [0.65, 4.166, 16.394], [3.084, 7.286, 23.479], [9.699, 7.283, 22.008], [4.451, 3.786, 22.003], [4.287, 0.282, 19.809], [9.052, 6.037, 17.111], [1.883, 3.544, 19.676], [2.686, 5.554, 19.528], [0.312, 5.533, 21.721], [2.385, 1.956, 14.805], [9.41, 2.144, 17.704], [6.915, 0.803, 15.354], [0.311, 2.033, 21.723], [5.042, 1.252, 14.946], [3.403, 5.333, 17.602], [1.884, 0.036, 18.952], [0.643, 7.283, 23.532], [1.788, 9.032, 23.107], [9.7, 3.783, 22.009], [4.662, 10.102, 13.893], [8.333, 7.285, 23.482], [8.333, 0.284, 23.48], [6.816, 3.165, 18.647], [5.953, 9.788, 17.264], [4.451, 0.286, 22.005], [5.261, 4.126, 18.13], [5.562, 9.036, 21.717], [9.476, 3.539, 19.882], [8.284, 5.537, 21.523], [6.996, 8.179, 18.21], [10.451, 2.686, 13.896], [0.007, 7.456, 12.716], [4.748, 3.254, 15.289], [8.608, 1.579, 14.564], [7.164, 0.236, 18.612], [1.352, 6.18, 13.954], [1.122, 7.197, 15.894], [6.272, 8.585, 15.57], [7.276, 6.946, 16.645], [9.364, 4.682, 15.605], [8.615, 6.644, 13.127], [7.751, 6.178, 14.801], [6.01, 5.452, 16.744], [3.96, 7.186, 19.94], [6.251, 4.565, 14.862], [10.126, 3.886, 12.093], [4.345, 4.166, 19.874], [3.932, 7.709, 14.807], [0.227, 0.411, 17.481], [5.771, 5.09, 13.076]]}, "structure_after_r2SCAN": {"cell_angstrom": [10.5, 10.5, 29.0], "elements": "Si Si O O Si O Si O O O O O Si O O O Si O O O O Si O O Si O O O O O Si O O O O O O Si O O Si O O O Si O O O O O O Si O Si O O O Si O Si Si O Si Si Si Si Si O Si O Si O O O O Hf O Hf O O Hf O O Hf Hf Hf O Hf Hf O Hf O O O O O O O O Hf Hf O O O Hf Hf O Hf O O O O O Hf O O Hf Hf O O O Hf O O O O O Hf O O O Hf Hf O O O O Hf Hf Hf O O O O O O O Sc O Sc O O Sc Sc Sc O O O Sc Gd O O Gd O", "tags": "11101100101010010100111100111001100011101110011100100000011110100000011022212222111112112111122221212221221222112112221111211121112221221121212111111111111111111111", "positions_angstrom": [[0.213, 7.901, 11.164], [2.354, 5.689, 10.794], [9.464, 7.422, 10.251], [8.092, 8.083, 7.932], [0.2, 2.749, 9.236], [2.736, 5.062, 14.905], [3.524, 4.917, 7.957], [3.116, 3.634, 7.013], [1.91, 9.904, 10.337], [4.098, 6.416, 5.466], [4.1, 3.411, 11.566], [0.769, 2.7, 6.036], [0.915, 1.308, 14.085], [2.774, 8.664, 6.435], [2.64, 6.227, 7.598], [7.637, 1.501, 9.934], [5.498, 5.743, 6.098], [0.16, 4.078, 10.075], [1.29, 6.825, 5.51], [4.812, 10.078, 6.03], [4.554, 8.899, 10.624], [4.883, 4.851, 11.644], [1.536, 4.98, 12.025], [3.709, 0.86, 10.958], [6.309, 0.128, 6.224], [5.06, 5.32, 7.604], [5.996, 7.94, 12.839], [3.804, 6.06, 11.486], [2.936, 4.81, 9.499], [6.863, 2.955, 7.667], [2.055, 2.389, 6.993], [5.2, 2.148, 9.416], [-0.033, 0.314, 14.983], [10.346, 6.828, 7.851], [1.585, 2.335, 8.551], [8.13, 5.674, 8.945], [10.266, 9.477, 11.254], [7.33, 0.879, 11.436], [5.976, 1.668, 11.956], [6.619, 6.899, 6.042], [0.744, 0.242, 11.112], [0.019, 1.501, 10.338], [6.738, 7.265, 10.543], [3.594, 10.123, 8.465], [2.75, 7.057, 6.205], [8.258, 5.268, 11.584], [5.944, 4.795, 10.377], [6.966, 9.804, 11.25], [6.418, 1.572, 5.464], [9.166, 7.465, 5.61], [8.455, 1.229, 12.517], [3.431, 10.082, 6.858], [10.021, 4.987, 6.099], [7.791, 7.989, 6.324], [2.642, 0.963, 6.494], [6.151, 4.342, 5.49], [6.517, 0.387, 7.809], [5.993, 8.501, 11.295], [1.554, 7.139, 10.571], [3.497, 10.023, 10.073], [4.737, 2.072, 10.969], [9.66, 3.036, 8.02], [7.267, 5.714, 10.338], [9.029, 7.041, 8.771], [10.364, 6.546, 6.24], [6.956, 3.012, 6.034], [6.589, 1.735, 8.694], [8.534, 3.008, 5.637], [9.867, 3.431, 6.445], [1.2, 0.79, 12.559], [5.159, 8.416, 14.186], [7.341, 9.453, 5.771], [5.9, 6.877, 23.239], [8.293, 8.626, 21.232], [3.093, -0.124, 23.187], [3.071, 6.739, 16.309], [5.571, 1.627, 21.428], [9.71, -0.127, 21.718], [5.9, -0.123, 23.24], [3.043, 8.627, 21.23], [2.669, 3.315, 15.962], [0.769, 5.169, 18.621], [9.514, -0.085, 19.516], [2.93, 1.419, 18.954], [0.316, 3.258, 18.197], [7.044, 8.626, 22.817], [1.994, 7.274, 18.153], [8.199, 1.613, 19.079], [4.458, 6.876, 21.713], [9.499, 8.561, 17.357], [8.39, 8.725, 19.122], [10.02, 5.24, 13.74], [4.395, 0.114, 16.495], [5.571, 5.126, 21.427], [3.042, 1.628, 21.23], [0.651, -0.127, 23.243], [3.042, 5.13, 21.231], [1.56, 1.799, 17.395], [8.341, 3.377, 23.192], [0.018, 6.808, 17.723], [1.796, 5.124, 22.818], [5.9, 3.378, 23.241], [0.321, 8.625, 21.43], [9.633, 7.164, 19.517], [7.045, 5.126, 22.818], [1.796, 1.624, 22.818], [3.91, 2.391, 17.448], [7.045, 1.625, 22.818], [0.65, 3.374, 23.246], [3.091, 3.376, 23.186], [7.867, 3.199, 14.813], [4.236, 8.2, 17.365], [8.292, 1.627, 21.233], [3.243, 8.62, 19.109], [0.698, 3.907, 16.252], [3.092, 6.877, 23.189], [9.708, 6.874, 21.718], [4.459, 3.377, 21.714], [4.322, -0.14, 19.49], [9.063, 5.644, 16.942], [1.913, 3.161, 19.426], [2.695, 5.174, 19.281], [0.32, 5.124, 21.431], [2.379, 1.72, 14.698], [9.37, 1.799, 17.402], [6.783, 0.592, 15.327], [0.32, 1.625, 21.433], [4.899, 1.003, 14.916], [3.404, 4.967, 17.356], [1.905, -0.369, 18.697], [0.652, 6.874, 23.242], [1.797, 8.623, 22.817], [9.708, 3.374, 21.719], [4.656, 9.899, 13.769], [8.341, 6.877, 23.192], [8.342, -0.125, 23.19], [6.784, 2.739, 18.366], [5.87, 9.483, 17.156], [4.46, -0.122, 21.715], [5.269, 3.756, 17.874], [5.571, 8.627, 21.427], [9.462, 3.138, 19.622], [8.292, 5.128, 21.233], [6.872, 7.869, 18.101], [10.404, 2.59, 13.963], [-0.008, 7.425, 12.698], [4.747, 3.037, 15.172], [8.514, 1.351, 14.565], [7.19, -0.111, 18.402], [1.36, 6.09, 13.83], [1.158, 6.991, 15.753], [6.251, 8.354, 15.452], [7.319, 6.675, 16.544], [9.405, 4.36, 15.404], [8.594, 6.574, 13.073], [7.721, 5.964, 14.674], [6.012, 5.203, 16.616], [3.996, 6.781, 19.675], [6.225, 4.377, 14.713], [10.01, 3.739, 12.053], [4.37, 3.777, 19.603], [3.919, 7.471, 14.622], [0.192, -0.005, 17.281], [5.706, 5.013, 12.975]]}, "run_times": ["melt and quench of 2 cells with the learned potential PET-MAD, 64 runs (164 atoms): 2,049 to 6,253 s each on 4 vCPUs (AMD EPYC, Intel Xeon).", "r²SCAN relaxation in VASP, 128 runs (164 atoms): 1,185 to 4,456 s each on 16 vCPUs (AMD EPYC, Intel Xeon).", "HSE06 single point in VASP, 4 runs (164 atoms): 1,251 to 1,996 s each on 16 vCPUs (AMD EPYC, Intel Xeon)."]}